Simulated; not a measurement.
{"formula": "Pd2RhSe6", "space_group": "C2/m", "property": "electric field gradients and quadrupole couplings", "method": {"name": "r²SCAN+rVV10", "program": "dft", "known_error": "In our tests on 74 crystals, 83 quadrupole couplings of various elements lay typically 10% from the measured ones, and within 25% four times in five, though small ones can be far off."}, "notes": ["The gradients are for atoms at rest. Vzz is the tensor's principal value of largest size. A site's number counts its element's sites in the structure's order."], "caution": "Some of these results are doubtful; see the notes after them.", "values": {"sites": {"Pd": {"Vzz_1e21_V_per_m2": null}, "Rh": {"Vzz_1e21_V_per_m2": 5.13, "asymmetry": 0.24, "Vzz_axis": "at 71° to its shortest bond (to Se)"}, "Se1": {"Vzz_1e21_V_per_m2": 9.36, "asymmetry": 0.57}, "Se2": {"Vzz_1e21_V_per_m2": -17.0, "asymmetry": 0.97}, "Se3": {"Vzz_1e21_V_per_m2": -7.72, "asymmetry": 0.52}}}, "structure": {"cell": {"a": 10.807, "b": 3.756, "c": 11.11, "beta": 121.17}, "sites": [["Pd", "4i", 0.3321, 0, 0.6673], ["Rh", "2a", 0, 0, 0], ["Se", "4i", 0.0977, 0, 0.4358], ["Se", "4i", 0.234, 0, 0.2253], ["Se", "4i", 0.4351, 0, 0.1039]], "relaxed_in": "r²SCAN+rVV10", "starting_structure": "a calculated one from the Alexandria database"}, "ground_state": {"method": "r²SCAN+rVV10", "program": "dft", "energy_above_hull_meV_per_atom": 59, "magnetic_order": "none"}, "notes_on_the_results": {"notes": ["In 10²¹ V/m², Vzz comes out as +2.42 (asymmetry 0.18) at Pd. That isn't given as a value, since it's what is left of large parts that cancel, on which our codes have disagreed.", "By Löwdin's projections, Rh's d orbitals hold 8.12 electrons, and dxy + dx²−y² − (dxz + dyz)/2 − dz² is 0.00, with z along the axis of Vzz. These counts move charge from anions to cations, so they compare only between sites with like neighbours, and to about 0.03 electron. A positive imbalance makes Vzz more positive, but uneven p orbitals, which aren't counted, often outweigh it.", "At Se1, Se2 and Se3, a coarser mesh of k-points may change the gradient by up to a quarter, or by 0.04 × 10²¹ V/m² where it is small.", "Where the asymmetry is near 1, Vzz's sign and axis say little."]}, "run_times": {"this_property": ["r²SCAN+rVV10 single point with electric field gradients, 2 runs (9 atoms): 20 s (1,080 k-points) and 39 s (2,304 k-points) on 16 vCPUs (AMD EPYC).", "r²SCAN+rVV10 single point (9 atoms, 540 k-points): 23 s on 16 vCPUs (AMD EPYC).", "Together these used 22 vCPU-minutes."]}}